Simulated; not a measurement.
{"formula": "ScIrZn2", "space_group": "Pmmn", "property": "Mössbauer parameters", "of": {"nucleus": "193Ir"}, "method": {"name": "r²SCAN", "program": "dft", "known_error": "These runs use's own PAW data, which differ from the ground state's."}, "notes": ["Spin–orbit coupling is left out, which can move the gradients at and beside Ir. In our tests it moved some heavy elements' by next to nothing, and Bi's in Bi₂Se₃ by over half."], "values": {"sites": {"Ir": {"isomer_shift_mm_per_s": 0.65, "quadrupole_splitting_mm_per_s": 2.1, "Vzz_1e21_V_per_m2": 13.5, "asymmetry": 0.21, "Vzz_axis": "along b (towards a neighbouring Sc)"}}}, "structure": {"origin_choice": 2, "cell": {"a": 4.548, "b": 5.547, "c": 4.834}, "sites": [["Sc", "2a", 0.25, 0.25, 0.1415], ["Ir", "2b", 0.25, 0.75, 0.1842], ["Zn", "4e", 0.25, 0.5066, 0.6601]], "relaxed_in": "r²SCAN", "starting_structure": "a calculated one from the Alexandria database"}, "ground_state": {"method": "r²SCAN", "program": "dft", "energy_above_hull_meV_per_atom": 77, "magnetic_order": "none"}, "notes_on_the_results": {"notes": ["The parameters are for atoms at rest. Velocities are for the γ ray of 73 keV. The splitting has the sign of eQVzz, for the ground level's tabulated quadrupole moment Q of +751 mb (Stone, IAEA, INDC(NDS)-0833, 2021).", "By Löwdin's projections in the DFT code, Ir's d orbitals hold 8.37 electrons, and dxy + dx²−y² − (dxz + dyz)/2 − dz² is +0.01, with z along the axis of Vzz. These counts move charge from anions to cations, so they compare only between sites with like neighbours, and to about 0.03 electron. A positive imbalance makes Vzz more positive, but uneven p orbitals, which aren't counted, often outweigh it.", "The isomer shift is against Ir metal, from the density at the nucleus by a straight line that is fitted to the measured shifts of 7 sites. So few sites make the known error itself unsure, and five of them are complex ions, which we calculated in salts of our own choice."]}, "run_times": {"this_property": ["r²SCAN single point with electric field gradients (8 atoms, 3,120 k-points): 1.9 min on 4 vCPUs (Intel Xeon).", "r²SCAN single point with electric field gradients on a coarser k-mesh as a check (8 atoms, 1,440 k-points): 58 s on 4 vCPUs (Intel Xeon).", "r²SCAN single point (8 atoms, 756 k-points): 29 s on 4 vCPUs (AMD EPYC).", "Together these used 13 vCPU-minutes."]}}